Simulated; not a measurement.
{"formula": "S4I2O15", "space_group": "P1", "property": "lattice thermal conductivity", "of": {"temperature_K": 300}, "method": {"name": "the phonons' Boltzmann equation with three-phonon, four-phonon and isotope scattering, and wave-like tunnelling between branches, on forces from r²SCAN+rVV10", "program": "The DFT code, phono3py 4.13 and FourPhonon 1.3, with our own scripts for the force constants", "known_error": "Our test against measurement left out runs that failed such a check."}, "notes": ["The crystal is taken as perfectly ordered, and any mixing of its elements on one kind of site, as in a solid solution, would usually lower the conductivity, and greatly if their masses differ widely.", "An element's sites are numbered in the order in which the structure lists them.", "Wavevectors q are in the reciprocal axes of the conventional cell.", "The values leave out spin–orbit coupling.", "The remaining notes are on the crystal's structure and ground state.", "The gap in r²SCAN+rVV10 is typically 20 to 30% too narrow, by our tests."], "caution": "Some of these results are doubtful; see the notes after them.", "structure": {"cell": {"a": 5.309, "b": 6.693, "c": 8.983, "alpha": 96.04, "beta": 94.38, "gamma": 109.51}, "sites": [["S", "1a", 0, 0, 0], ["S", "1a", 0.162, 0.5359, 0.6264], ["S", "1a", 0.5729, 0.0429, 0.402], ["S", "1a", 0.815, 0.558, 0.046], ["I", "1a", 0.2999, 0.0287, 0.7165], ["I", "1a", 0.4944, 0.5532, 0.3293], ["O", "1a", 0.0551, 0.0684, 0.1579], ["O", "1a", 0.0734, 0.5507, 0.0235], ["O", "1a", 0.1487, 0.5391, 0.4578], ["O", "1a", 0.2467, 0.9646, 0.9402], ["O", "1a", 0.2985, 0.3954, 0.6731], ["O", "1a", 0.3236, 0.0275, 0.4791], ["O", "1a", 0.3864, 0.7648, 0.696], ["O", "1a", 0.4686, 0.8293, 0.2814], ["O", "1a", 0.5711, 0.3879, -0.0082], ["O", "1a", 0.6168, 0.2099, 0.3071], ["O", "1a", 0.7731, 0.7573, 0.9732], ["O", "1a", 0.7922, 0.0402, 0.5029], ["O", "1a", 0.8282, 0.6293, 0.2189], ["O", "1a", 0.8826, 0.1057, 0.9005], ["O", "1a", 0.9072, 0.5212, 0.674]], "relaxed_in": "r²SCAN+rVV10", "starting_structure": "a calculated one from the Materials Project"}, "values": {"conductivity_W_per_m_K": null}, "ground_state": {"method": "r²SCAN+rVV10", "program": "dft", "energy_above_hull_meV_per_atom": 0, "magnetic_order": "none"}, "notes_on_the_results": {"notes": ["The conductivity isn't settled, since much of the heat would pass by tunnelling between modes, which this method overestimates in a crystal of weakly bound layers, chains or molecules.", "The solution itself came to 0.74 W/(m K), as a mean over directions. That and the figures below may be far off, and count as no values. The force constants were fitted to the forces in 296 randomly displaced supercells, with Born charges found by perturbation theory with r²SCAN.", "By direction, the solution came to 0.69 W/(m K) along a, 0.76 along b and 0.80 along c, and its principal values are 0.52, 0.76 and 0.93. The lowest lies 34° from the normal to b and c. The lowest isn't settled, since much of it is tunnelling between modes, which this method overestimates across weakly bound layers or chains. The middle principal value, 0.76, may be too high, since 43% of it is tunnelling between modes, which this method overestimates across weakly bound chains or molecules.", "The heat capacity is 1.93 MJ/(m³ K). In displacements as large as classical thermal motion's, the cubic forces are 13% of the harmonic ones. The strongest bonds set that figure, which says little of a loosely held atom. Over all the modes, most of which carry little heat, the phonons' widths are on average 7.0% of their frequencies, and would be 2.7% without four-phonon scattering. Four-phonon collisions make 31% of the scattering of those that carry the heat.", "Half of the heat is carried by phonons below 34 cm⁻¹, and nine tenths below 292, in a spectrum that reaches 1443 and whose widest gap runs from 985 to 1130. Half is carried by free paths of over 7.4 nm, in modes that hold 0.77% of the heat capacity. Half is carried by phonons that are faster than 1.8 km/s, and half by those that live longer than 3.8 ps. These medians follow whichever modes still carry the heat, so more scattering can raise them.", "By frequency, in steps of 100 cm⁻¹ from zero, the shares of the heat are 80, 4, 7, 2, 0 and 2%, with 5% above 600. By branch, counted from the lowest at each wavevector, the first 6 carry 24, 28, 21, 2, 2 and 1%, and the other 57 together 22%.", "These are the 8 modes with the largest shares of the heat on this mesh of 315 wavevectors, each with its number of equivalent wavevectors, its frequency, speed and lifetime, and their joint share: branch 3 at q = (1/9, 0, 0), ×2, 21 cm⁻¹, 2.6 km/s, 11 ps, 2.8%; branch 1 at q = (0, 0, 1/5), ×2, 11 cm⁻¹, 2.0 km/s, 16 ps, 2.6%; branch 2 at q = (1/9, 0, 0), ×2, 17 cm⁻¹, 2.4 km/s, 13 ps, 2.6%; branch 3 at q = (0, 0, 1/5), ×2, 24 cm⁻¹, 3.1 km/s, 6.5 ps, 2.4%; branch 1 at q = (1/9, 0, 0), ×2, 13 cm⁻¹, 2.0 km/s, 16 ps, 2.4%; branch 3 at q = (0, 1/7, 0), ×2, 34 cm⁻¹, 4.0 km/s, 3.9 ps, 2.3%; branch 3 at q = (0, 1/7, −1/5), ×2, 36 cm⁻¹, 3.3 km/s, 5.4 ps, 2.1%; branch 2 at q = (0, 0, 1/5), ×2, 16 cm⁻¹, 2.1 km/s, 13 ps, 2.1%. The modes nearest Γ also stand for the longer waves that the mesh misses, so their shares, and those of the lowest frequencies, depend on the mesh. The four-phonon rates are sampled at random, so the lifetime and share of a mode that is scattered mostly that way can be far off.", "It would be 36% higher without four-phonon scattering, the same with one isotope of each element, and the same by relaxation times. Tunnelling between modes gives 42% of it, or 0.31 W/(m K), which is left out of the shares of the heat above. Our own correction for the longest sound waves, which phono3py's mesh samples poorly, gives 10% of the conductivity. In grains of 100 nm, whose walls scatter every phonon, it is 0.69 W/(m K), or 93% as much. That includes 0.31 W/(m K) of tunnelling, which was calculated again with the walls' scattering added to the modes' widths. Of the heat in those grains, tunnelling aside, half is carried below 34 cm⁻¹ and nine tenths below 302, and the lowest three branches carry 70%. Tunnelling isn't calculated again for the mean values without four-phonon scattering and with one isotope of each element, but is held at 0.31 W/(m K).", "By the fitted force constants, the lowest optical mode at Γ is 53 cm⁻¹, with 53% of its kinetic energy on I (34% on I2 and 20% on I1) and 38% on O; and the lowest mode of the waves that double the cell, at q = (0, 1/2, 0), is 24 cm⁻¹, with 47% of its kinetic energy on O, 37% on I (30% on I1) and 17% on S. Under 40 cm⁻¹ the fit can be off by tens of cm⁻¹, and can hide a weak instability. A mode can be low because its atoms are heavy, so these shares needn't show which atom is held most loosely.", "At 300 K its phonons are strongly damped. Heat then also shifts their frequencies, which is left out, and can change the value by a third or more. The widths and the four-phonon share may be too high, and the conductivity too low, since the crystal has stiff bonds, with phonons up to 1443 cm⁻¹, and where such bonds swing, as in a molecular ion, this method can overstate four-phonon scattering.", "A separate calculation of its harmonic spectrum, by frozen waves, found no imaginary mode at its own wavevectors."]}, "run_times": {"this_property": ["Drawing of randomly displaced supercells: 7 s on 4 vCPUs (Intel Xeon).", "r²SCAN+rVV10 single point, 300 runs: from 4 s (63 atoms, 4 k-points) to 37 s (84 atoms, 4 k-points) on 16 vCPUs, summing to 76 min.", "r²SCAN DFPT permittivity and Born charges with their ground state (21 atoms, 60 k-points, further k-points of its own for the field's response): 47 s on 16 vCPUs (Intel Xeon).", "phono3py and FourPhonon, phonon Boltzmann transport with three-phonon scattering and randomly sampled four-phonon processes, after a fit of force constants to given forces (21 atoms, 315 three-phonon q-points): 55 min on 16 vCPUs (Intel Xeon).", "Together these used 35 vCPU-hours."]}}